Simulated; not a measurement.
{"series": "Wet etching by H₃PO₄, with no further water molecules: Si(OSiH₃)–OSiH₃, with OH or F on the centre", "what_changes": "the number of F groups on the centre", "about": "These values are gathered from the members' own records, and the series may have further members that aren't given here. A pair of members is compared in the methods that have both. The methods disagree on it if two put it in opposite orders, each by more than any stated margin, and it's otherwise too close to tell if one is within that margin. Signs are counted likewise. A percentage is null where the mean size is within the margin. Agreement between methods doesn't show that they're right.", "quantities": [{"quantity": "the free-energy barrier at 25 °C, in kJ/mol, as the largest rise from the separate reactants, their complex or an intermediate", "methods_and_checks": ["Each cluster is a free molecule, whose name gives the bond that breaks after a dash, or as atoms 1 and 2 of its SMILES, and one step's rate isn't a film's etch rate. The functionals' values are def2-TZVPD single points by PySCF 2.15.1, in SMD water unless another continuum is named, on B3LYP-D4's structures, which a learned potential proposed, and with B3LYP-D4's vibrations. Any CCSD(T) is Psi4 1.11's DLPNO, with MP2's correction to the basis limit and ωB97M-V's solvation. The separate reactants are the cluster alone, and the etchant with its waters, each at 1 mol/L but for water, which is pure. Every method's barrier is along the path whose top is the lowest found by ωB97M-V, though it may start from a minimum beside that path, and every method's highest free energy is on that same path, which needn't be the lowest by the other methods. These calculations missed their check against measurements. ωB97M-V's barriers are 13 kJ/mol (17%) off on average for molecules in water, and order 49 of 53 clearly different pairs rightly, but its differences are about as far off as the measured ones are large. Against films' etch rates it's 27 kJ/mol (30%) off for Si, Ge and their compounds, and 44 (54%) too low for metals' oxides. It orders only 24 of 35 clear pairs of films rightly, and wrongly makes nitride faster than silica in dilute HF, and Ge slower than Si in H₂O₂."], "members": [{"member": "Si(OSiH₃)(OH)₂–OSiH₃", "note": "Associative.", "ωB97M-V": 78.5, "PBE0-D3(BJ)": 75.0, "r²SCAN-D4": 72.6, "LC-ωPBE-D3(BJ)": 74.2, "ωB97M-V in C-PCM": 76.5}, {"member": "Si(OSiH₃)F₂–OSiH₃", "note": "Associative.", "ωB97M-V": 62.8, "PBE0-D3(BJ)": 59.0, "r²SCAN-D4": 55.0, "LC-ωPBE-D3(BJ)": 57.1, "CCSD(T)": 73.7, "ωB97M-V in C-PCM": 63.2}], "agreement": {"margin": 4.0, "all methods": {"on_each_member's_sign": {"agree": 2, "disagree": 0}, "on_each_pair's_order": {"agree": 1, "disagree": 0}}, "PBE0-D3(BJ) against ωB97M-V": {"on_each_member's_sign": {"agree": 2, "disagree": 0}, "on_each_pair's_order": {"agree": 1, "disagree": 0}, "mean_difference": -3.65, "mean_absolute_difference_as_percent_of_the_mean_size": 5.2, "mean_absolute_difference_in_changes_between_members_as_percent_of_their_mean_size": 1.9}, "r²SCAN-D4 against ωB97M-V": {"on_each_member's_sign": {"agree": 2, "disagree": 0}, "on_each_pair's_order": {"agree": 1, "disagree": 0}, "mean_difference": -6.85, "mean_absolute_difference_as_percent_of_the_mean_size": 9.7, "mean_absolute_difference_in_changes_between_members_as_percent_of_their_mean_size": 12.1}, "LC-ωPBE-D3(BJ) against ωB97M-V": {"on_each_member's_sign": {"agree": 2, "disagree": 0}, "on_each_pair's_order": {"agree": 1, "disagree": 0}, "mean_difference": -5.0, "mean_absolute_difference_as_percent_of_the_mean_size": 7.1, "mean_absolute_difference_in_changes_between_members_as_percent_of_their_mean_size": 8.9}, "ωB97M-V in C-PCM against ωB97M-V": {"on_each_member's_sign": {"agree": 2, "disagree": 0}, "on_each_pair's_order": {"agree": 1, "disagree": 0}, "mean_difference": -0.8, "mean_absolute_difference_as_percent_of_the_mean_size": 1.7, "mean_absolute_difference_in_changes_between_members_as_percent_of_their_mean_size": 15.3}}}, {"quantity": "the path's highest free energy above the separate reactants at 25 °C, in kJ/mol", "methods_and_checks": ["Each cluster is a free molecule, whose name gives the bond that breaks after a dash, or as atoms 1 and 2 of its SMILES, and one step's rate isn't a film's etch rate. The functionals' values are def2-TZVPD single points by PySCF 2.15.1, in SMD water unless another continuum is named, on B3LYP-D4's structures, which a learned potential proposed, and with B3LYP-D4's vibrations. Any CCSD(T) is Psi4 1.11's DLPNO, with MP2's correction to the basis limit and ωB97M-V's solvation. The separate reactants are the cluster alone, and the etchant with its waters, each at 1 mol/L but for water, which is pure. Every method's barrier is along the path whose top is the lowest found by ωB97M-V, though it may start from a minimum beside that path, and every method's highest free energy is on that same path, which needn't be the lowest by the other methods. These calculations missed their check against measurements. ωB97M-V's barriers are 13 kJ/mol (17%) off on average for molecules in water, and order 49 of 53 clearly different pairs rightly, but its differences are about as far off as the measured ones are large. Against films' etch rates it's 27 kJ/mol (30%) off for Si, Ge and their compounds, and 44 (54%) too low for metals' oxides. It orders only 24 of 35 clear pairs of films rightly, and wrongly makes nitride faster than silica in dilute HF, and Ge slower than Si in H₂O₂."], "members": [{"member": "Si(OSiH₃)(OH)₂–OSiH₃", "ωB97M-V": 78.5, "PBE0-D3(BJ)": 75.0, "r²SCAN-D4": 72.6, "LC-ωPBE-D3(BJ)": 74.2, "ωB97M-V in C-PCM": 76.5}, {"member": "Si(OSiH₃)F₂–OSiH₃", "ωB97M-V": 62.8, "PBE0-D3(BJ)": 59.0, "r²SCAN-D4": 55.0, "LC-ωPBE-D3(BJ)": 57.1, "CCSD(T)": 73.7, "ωB97M-V in C-PCM": 63.2}], "agreement": {"margin": 4.0, "all methods": {"on_each_member's_sign": {"agree": 2, "disagree": 0}, "on_each_pair's_order": {"agree": 1, "disagree": 0}}, "PBE0-D3(BJ) against ωB97M-V": {"on_each_member's_sign": {"agree": 2, "disagree": 0}, "on_each_pair's_order": {"agree": 1, "disagree": 0}, "mean_difference": -3.65, "mean_absolute_difference_as_percent_of_the_mean_size": 5.2, "mean_absolute_difference_in_changes_between_members_as_percent_of_their_mean_size": 1.9}, "r²SCAN-D4 against ωB97M-V": {"on_each_member's_sign": {"agree": 2, "disagree": 0}, "on_each_pair's_order": {"agree": 1, "disagree": 0}, "mean_difference": -6.85, "mean_absolute_difference_as_percent_of_the_mean_size": 9.7, "mean_absolute_difference_in_changes_between_members_as_percent_of_their_mean_size": 12.1}, "LC-ωPBE-D3(BJ) against ωB97M-V": {"on_each_member's_sign": {"agree": 2, "disagree": 0}, "on_each_pair's_order": {"agree": 1, "disagree": 0}, "mean_difference": -5.0, "mean_absolute_difference_as_percent_of_the_mean_size": 7.1, "mean_absolute_difference_in_changes_between_members_as_percent_of_their_mean_size": 8.9}, "ωB97M-V in C-PCM against ωB97M-V": {"on_each_member's_sign": {"agree": 2, "disagree": 0}, "on_each_pair's_order": {"agree": 1, "disagree": 0}, "mean_difference": -0.8, "mean_absolute_difference_as_percent_of_the_mean_size": 1.7, "mean_absolute_difference_in_changes_between_members_as_percent_of_their_mean_size": 15.3}}}, {"quantity": "the free energy of the whole reaction with the neutral reagent, between separate molecules with no explicit water at 25 °C, in kJ/mol", "methods_and_checks": ["Each cluster is a free molecule, whose name gives the bond that breaks after a dash, or as atoms 1 and 2 of its SMILES, and one step's rate isn't a film's etch rate. The functionals' values are def2-TZVPD single points by PySCF 2.15.1, in SMD water unless another continuum is named, on B3LYP-D4's structures, which a learned potential proposed, and with B3LYP-D4's vibrations. Any CCSD(T) is Psi4 1.11's DLPNO, with MP2's correction to the basis limit and ωB97M-V's solvation. The separate reactants are the cluster alone, and the etchant with its waters, each at 1 mol/L but for water, which is pure.", "Against eight measured equilibria, ωB97M-V's net reactions are 28 kJ/mol (109%) too favourable for the four in which HF replaces a borate's OH, and 6 (47%) off on average for the rest."], "members": [{"member": "Si(OSiH₃)(OH)₂–OSiH₃", "ωB97M-V": 14.0, "PBE0-D3(BJ)": 14.1, "r²SCAN-D4": 15.2, "LC-ωPBE-D3(BJ)": 12.8, "CCSD(T)": 15.6, "ωB97M-V in C-PCM": 17.2}, {"member": "Si(OSiH₃)F₂–OSiH₃", "ωB97M-V": 22.4, "PBE0-D3(BJ)": 22.9, "r²SCAN-D4": 22.5, "LC-ωPBE-D3(BJ)": 22.6, "CCSD(T)": 23.3, "ωB97M-V in C-PCM": 24.5}], "agreement": {"margin": 4.0, "all methods": {"on_each_member's_sign": {"agree": 2, "disagree": 0}, "on_each_pair's_order": {"agree": 1, "disagree": 0}}, "PBE0-D3(BJ) against ωB97M-V": {"on_each_member's_sign": {"agree": 2, "disagree": 0}, "on_each_pair's_order": {"agree": 1, "disagree": 0}, "mean_difference": 0.3, "mean_absolute_difference_as_percent_of_the_mean_size": 1.6, "mean_absolute_difference_in_changes_between_members_as_percent_of_their_mean_size": 4.8}, "r²SCAN-D4 against ωB97M-V": {"on_each_member's_sign": {"agree": 2, "disagree": 0}, "on_each_pair's_order": {"agree": 1, "disagree": 0}, "mean_difference": 0.65, "mean_absolute_difference_as_percent_of_the_mean_size": 3.6, "mean_absolute_difference_in_changes_between_members_as_percent_of_their_mean_size": 13.1}, "LC-ωPBE-D3(BJ) against ωB97M-V": {"on_each_member's_sign": {"agree": 2, "disagree": 0}, "on_each_pair's_order": {"agree": 1, "disagree": 0}, "mean_difference": -0.5, "mean_absolute_difference_as_percent_of_the_mean_size": 3.8, "mean_absolute_difference_in_changes_between_members_as_percent_of_their_mean_size": 16.7}, "CCSD(T) against ωB97M-V": {"on_each_member's_sign": {"agree": 2, "disagree": 0}, "on_each_pair's_order": {"agree": 1, "disagree": 0}, "mean_difference": 1.25, "mean_absolute_difference_as_percent_of_the_mean_size": 6.9, "mean_absolute_difference_in_changes_between_members_as_percent_of_their_mean_size": 8.3}, "ωB97M-V in C-PCM against ωB97M-V": {"on_each_member's_sign": {"agree": 2, "disagree": 0}, "on_each_pair's_order": {"agree": 1, "disagree": 0}, "mean_difference": 2.65, "mean_absolute_difference_as_percent_of_the_mean_size": 14.6, "mean_absolute_difference_in_changes_between_members_as_percent_of_their_mean_size": 13.1}}}]}